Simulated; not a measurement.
{"material": "amorphous In₃₇Zn₃₇Mg₂₆ oxide", "family": "amorphous oxide semiconductors", "design": {"base": "In", "second": "Mg", "second_percent": 26, "third": "Zn", "third_percent": 37, "fourth": null, "fourth_percent": 0}, "nominal_atomic_percent": {"In": 16.93, "Mg": 11.9, "O": 54.23, "Zn": 16.93}, "method": "One cell of this glass, which learned potentials quenched from the melt and DFT then relaxed. One cell's values scatter about the glass's. Springs kept the hot anions from pairing. So fast a quench leaves more disorder than a real glass has, and the composition may really crystallise or unmix. VASP then calculated the cells in r²SCAN+rVV10 at one k-point, without spin. A cell counts as relaxed if no force is over 0.15 eV/Å. A learned potential proposes how the ions follow a strain or a field, and directions in which it slides are pinned. That can leave one cell's modulus a fifth too high. The moduli are Voigt's averages, an upper bound. Neighbours are counted within 1.32 times the cation's usual distance to its three nearest anions, and their means are over the cations. The mean bond length averages each kind of bond's median. The formation energy is from the elements' crystals and molecules, whose runs had their own cutoff and k-meshes, with no correction. The electrons' responses are plain r²SCAN's. ε∞ is from our DFT code, by perturbation theory on a 3×3×3 mesh, with the cells as VASP had relaxed them. The ions' part of κ is VASP's, with Born charges from a finite field at one k-point. The spectrum is VASP's, of independent electrons on a 3×3×3 mesh, with the empty bands raised by HSE06's shift. Tauc's line is fitted where α is 30,000 to 200,000 per cm, and no gap is given where it ends well below the cells' lowest transitions. The index is at 633 nm, from our DFT code's ε∞, with that spectrum's dispersion.", "check_against_measurements": {"summary": "Against measurements on dense films and bulk glasses of oxides and oxynitrides, this method's mean error, and its root-mean-square error in a change, were: density 1% low and 5% (45 cases); Young's modulus 18% low and 21% (29 cases); index 1% high and 3% (34 cases); dielectric constant κ 3% low and 37% (76 cases); Tauc gap 13% low and 23% (31 cases, and 1 with no value). Over amorphous materials of all sorts, they were 1% high and 2% for 50 bond lengths, and 1% high and 13% for 53 coordination numbers. No formation energy or thermal conductivity was compared. Those cases had ε∞ from VASP's finite field at one k-point, so the index and κ with our DFT code's ε∞ haven't been compared with measurements.", "properties": {"density": {"bar": "met", "least_change_taken_as_resolved": "12%"}, "Young's modulus": {"bar": "missed, with an error in a change of 21% (23% among films), against a bar of 11% and 64% for predicting no change", "least_change_taken_as_resolved": "26%"}, "refractive index": {"bar": "missed, with an error in a change of 4.1% among films, against a bar of 3.5% and 19% for predicting no change", "least_change_taken_as_resolved": "7%"}, "dielectric constant κ": {"bar": "missed, with an error in a change of 37% (45% among films), against a bar of 15% and 90% for predicting no change", "least_change_taken_as_resolved": "57%"}, "mean bond length": {"bar": "missed, with an error in a change of 2.7% among films, against a bar of 2% and 22% for predicting no change", "least_change_taken_as_resolved": "4%"}, "mean coordination number": {"bar": "missed, with an error in a change of 13% (15% among films), against a bar of 10% and 69% for predicting no change", "least_change_taken_as_resolved": "17%"}}}, "atoms_in_the_cell": {"In": 18, "Mg": 12, "O": 56, "Zn": 17}, "density_g_per_cm3": 5.651, "youngs_modulus_gpa": 116.33, "mean_coordination": 4.702, "mean_bond_length_angstrom": 2.062, "formation_energy_ev_per_atom": -1.948, "static_dielectric_constant": 13.035, "refractive_index": 2.08, "bulk_modulus_gpa": 120.811, "shear_modulus_gpa": 43.422, "electronic_dielectric_constant": 4.094, "hse06_gap_between_levels_at_gamma_ev": 2.554, "failures": [], "structure_from_the_learned_potential": {"cubic_cell_side_angstrom": 10.893, "positions_angstrom": {"In": [[6.725, 4.044, 7.197], [7.338, 2.623, 0.224], [10.762, 8.95, 7.493], [3.88, 0.453, 0.153], [8.176, 8.326, 9.424], [3.11, 3.782, 1.756], [8.796, 9.436, 5.219], [0.718, 8.999, 3.719], [1.859, 2.798, 9.835], [8.978, 0.652, 2.714], [8.316, 5.76, 0.247], [4.362, 6.394, 7.179], [5.221, 7.465, 0.997], [0.626, 3.35, 4.011], [9.938, 0.412, 9.597], [3.836, 3.854, 4.876], [6.462, 1.29, 5.355], [6.326, 6.91, 4.619]], "Mg": [[6.45, 9.33, 7.061], [0.799, 6.292, 1.364], [1.464, 3.719, 7.096], [0.966, 0.705, 6.287], [10.563, 3.179, 1.165], [0.121, 5.98, 8.857], [9.571, 3.352, 9.023], [3.341, 6.987, 3.607], [8.039, 3.769, 3.766], [8.989, 8.568, 1.864], [0.973, 0.548, 1.524], [9.281, 6.19, 3.364]], "O": [[7.334, 7.674, 0.514], [5.502, 5.239, 8.354], [4.93, 3.477, 3.012], [1.813, 7.665, 2.375], [7.333, 5.615, 3.262], [8.943, 1.626, 8.159], [7.098, 6.136, 6.349], [1.125, 6.68, 10.378], [4.987, 2.792, 6.231], [9.813, 4.466, 3.875], [4.673, 9.587, 1.026], [3.331, 4.231, 10.485], [1.1, 4.393, 1.823], [8.368, 0.508, 4.73], [1.902, 10.14, 0.077], [0.163, 1.776, 10.693], [2.883, 0.143, 6.022], [4.194, 7.382, 10.099], [10.682, 6.842, 7.056], [7.536, 9.987, 2.165], [5.182, 0.5, 3.863], [10.7, 1.875, 2.607], [5.673, 1.313, 0.695], [9.108, 3.81, 0.011], [4.004, 5.813, 2.001], [3.965, 10.863, 9.027], [6.744, 8.944, 5.095], [2.134, 10.463, 2.949], [0.43, 0.113, 8.06], [9.004, 6.432, 9.247], [9.535, 8.046, 3.854], [6.538, 9.579, 9.318], [8.823, 4.25, 7.493], [2.525, 2.259, 7.958], [2.198, 7.901, 5.076], [1.876, 8.709, 8.164], [2.598, 1.897, 0.838], [4.675, 8.433, 7.19], [0.003, 9.917, 5.538], [4.444, 5.916, 5.081], [7.68, 2.366, 2.389], [0.245, 2.461, 5.931], [8.542, 8.957, 7.305], [5.122, 7.919, 3.123], [8.105, 0.683, 10.581], [0.477, 4.057, 8.818], [9.743, 6.659, 1.517], [1.861, 4.654, 5.318], [2.473, 5.716, 7.776], [6.465, 4.655, 0.449], [10.091, 9.176, 9.742], [7.581, 3.023, 5.484], [6.035, 0.36, 7.126], [10.38, 10.026, 2.087], [2.596, 2.533, 3.747], [6.449, 2.79, 9.122]], "Zn": [[4.607, 8.98, 9.14], [5.748, 1.793, 2.549], [6.698, 10.364, 0.416], [1.095, 8.559, 10.197], [9.288, 2.565, 6.401], [2.809, 9.154, 1.632], [3.179, 0.66, 4.134], [5.978, 9.663, 3.338], [4.097, 1.249, 7.322], [2.96, 9.119, 6.424], [1.473, 6.422, 6.124], [7.116, 0.984, 8.625], [5.795, 5.012, 2.24], [2.865, 6.029, 9.744], [5.159, 4.136, 9.851], [8.847, 6.157, 7.103], [2.105, 10.602, 8.815]]}}, "structure_relaxed_by_dft": {"cubic_cell_side_angstrom": 10.866, "positions_angstrom": {"In": [[6.705, 3.993, 7.199], [7.344, 2.611, 0.232], [10.705, 8.951, 7.474], [3.887, 0.446, 0.156], [8.13, 8.342, 9.364], [3.084, 3.789, 1.747], [8.776, 9.434, 5.136], [0.73, 8.981, 3.72], [1.88, 2.81, 9.789], [8.915, 0.658, 2.521], [8.255, 5.756, 0.212], [4.391, 6.36, 7.165], [5.172, 7.433, 0.971], [0.604, 3.325, 4.018], [9.922, 0.399, 9.669], [3.803, 3.84, 4.874], [6.47, 1.283, 5.268], [6.31, 6.859, 4.577]], "Mg": [[6.432, 9.285, 6.911], [0.782, 6.286, 1.349], [1.474, 3.749, 7.078], [0.95, 0.701, 6.282], [10.546, 3.188, 1.157], [0.074, 5.983, 8.846], [9.596, 3.298, 9.061], [3.326, 6.951, 3.594], [8.035, 3.753, 3.802], [9.026, 8.537, 1.87], [0.996, 0.566, 1.55], [9.271, 6.164, 3.348]], "O": [[7.247, 7.641, 0.397], [5.498, 5.189, 8.355], [4.866, 3.47, 3.004], [1.802, 7.63, 2.371], [7.33, 5.583, 3.233], [8.827, 1.562, 8.282], [7.071, 6.073, 6.315], [1.118, 6.675, 10.341], [4.996, 2.779, 6.187], [9.791, 4.471, 3.949], [4.629, 9.542, 1.017], [3.302, 4.25, 10.457], [1.085, 4.4, 1.836], [8.337, 0.502, 4.596], [1.887, 10.151, 0.054], [0.195, 1.854, 10.626], [2.854, 0.131, 6.025], [4.225, 7.383, 10.002], [10.641, 6.84, 7.044], [7.514, 9.838, 2.191], [5.146, 0.486, 3.826], [10.661, 1.882, 2.587], [5.709, 1.26, 0.674], [9.089, 3.833, 0.028], [3.994, 5.796, 1.97], [3.972, 0.008, 8.993], [6.743, 8.879, 5.02], [2.142, 10.432, 2.943], [0.403, 0.149, 8.066], [8.957, 6.447, 9.197], [9.559, 7.999, 3.854], [6.618, 9.81, 9.371], [8.789, 4.204, 7.563], [2.552, 2.29, 7.918], [2.208, 7.891, 5.061], [1.854, 8.709, 8.146], [2.624, 1.897, 0.845], [4.703, 8.404, 7.194], [10.859, 9.908, 5.536], [4.431, 5.893, 5.065], [7.592, 2.421, 2.428], [0.239, 2.463, 5.966], [8.469, 8.946, 7.262], [5.09, 7.865, 3.097], [8.418, 0.739, 0.245], [0.485, 4.079, 8.786], [9.693, 6.64, 1.493], [1.843, 4.661, 5.288], [2.494, 5.702, 7.727], [6.43, 4.613, 0.423], [10.051, 9.146, 9.709], [7.599, 2.987, 5.518], [5.97, 0.306, 6.99], [10.395, 9.984, 2.082], [2.557, 2.51, 3.768], [6.386, 2.689, 9.123]], "Zn": [[4.64, 9.022, 9.118], [5.694, 1.801, 2.522], [6.77, 10.36, 0.467], [1.101, 8.552, 10.159], [9.276, 2.561, 6.467], [2.784, 9.121, 1.619], [3.167, 0.654, 4.14], [5.911, 9.618, 3.296], [4.094, 1.254, 7.27], [2.963, 9.086, 6.426], [1.459, 6.423, 6.107], [6.971, 0.892, 8.543], [5.787, 4.968, 2.224], [2.856, 6.044, 9.683], [5.111, 4.068, 9.829], [8.818, 6.11, 7.078], [2.101, 10.606, 8.78]]}}, "run_times": ["r²SCAN response to a field in our DFT code, 4 runs (98 to 103 atoms): 26 to 28 s each on one H100."]}